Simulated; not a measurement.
{"formula": "Pd3Ga2", "space_group": "R-3m", "property": "relaxed structure and formation energy", "method": {"name": "r²SCAN", "program": "dft", "known_error": "On alloys and other crystals with few anions or none in our tests, it missed measured formation enthalpies by 0.05 eV per atom and volumes by 1.5% on average. Its competing phases and elements may have used any of our builds. Put on one zero, their energies agreed within 0.13 meV per atom in nine of ten, but about one magnetic run in fifty ended in another state."}, "notes": ["The hull is built from a list of measured and predicted phases of these elements, in the same method. Most of those were relaxed by a learned potential and then loosely by DFT, which in a few left the potential's cell as it was.", "In our tests the cohesive energies of 22 transition metals missed by 0.4 eV per atom on average, and a compound carries its elements' errors in proportion.", "The states at the Fermi level are averaged over about 0.1 eV.", "A label such as Pd1 counts that element's sites, in the structure's order.", "The formation energy is relative to fcc Pd (ferromagnetic in r²SCAN, unlike the real metal; the moments lower that metal by about 10 meV per Pd atom) and α-Ga.", "Our list of phases has no other structure of this formula, so none was compared."], "values": {"formation_energy_eV_per_atom": -0.612, "energy_above_hull_meV_per_atom": 37, "cohesive_energy_eV_per_atom": 4.21, "band_gap_eV": 0.0, "states_at_fermi_level_per_eV_per_atom": 0.18, "unenhanced_sommerfeld_coefficient_mJ_per_K2_per_mol_of_atoms": 0.43, "density_g_per_cm3": 10.39, "volume_Å3_per_atom": 14.67, "magnetic_order": "none", "dimensions_of_bonding": 3, "is_polar": false, "nearest_neighbours_Å": {"Pd–Ga": 2.53}, "neighbours": {"Pd1": "6 Ga at 2.63 Å and 8 Pd (6 at 2.95 and 2 at 3.09 Å)", "Pd2": "4 Ga (3 at 2.53 and 1 at 2.66 Å) and 7 Pd (3 at 2.82, 3 at 2.95 and 1 at 3.09 Å)", "Ga": "7 Pd (3 at 2.53, 3 at 2.63 and 1 at 2.66 Å) and 1 Ga at 2.78 Å"}, "lowest_mixture_of_other_formulas": [{"formula": "Pd2Ga", "space_group": "Pnma", "share_of_atoms": 0.6, "formation_energy_eV_per_atom": -0.645, "structure_is_from": "the Materials Project"}, {"formula": "PdGa", "space_group": "P2_13", "share_of_atoms": 0.4, "formation_energy_eV_per_atom": -0.656, "structure_is_from": "the Materials Project"}], "energy_above_that_mixture_meV_per_atom": 37}, "structure": {"cell": {"a": 4.218, "c": 14.278}, "sites": [["Pd", "3a", 0, 0, 0], ["Pd", "6c", 0, 0, 0.2166], ["Ga", "6c", 0, 0, 0.4026]], "relaxed_in": "r²SCAN", "before_relaxation": {"source": "a calculated one from the Alexandria database", "space_group": "C2/m", "cell": {"a": 7.628, "b": 4.264, "c": 5.123, "beta": 105.4}, "sites": [["Pd", "2a", 0, 0, 0], ["Pd", "4i", 0.294, 0, 0.688], ["Ga", "4i", 0.3651, 0, 0.2195]]}}, "notes_on_the_results": {"notes": ["DFT reaches this structure both by itself and after a learned potential has taken the relaxation's first steps. No distortion of lower symmetry was looked for, except any that an order of spins or orbitals brings, so the crystal may be unstable against one.", "The crystal's relaxation began in space group C2/m with 5 atoms in the primitive cell, and ended within 0.03 Å of the higher symmetry of space group R-3m.", "No lower state came from starting with parallel spins."]}, "run_times": {"relaxation_and_ground_state": ["The learned potential PET-MAD, first guess at the structure, which DFT may not use (5 atoms): 18 s on 4 vCPUs (AMD EPYC).", "r²SCAN single point, 5 runs (5 atoms): from 9 s (500 k-points, light settings) to 21 s (500 k-points, spin-polarised, light settings) on 4 vCPUs (Intel Xeon), summing to 76 s.", "r²SCAN relaxation, 3 runs (5 atoms): from 7 s (1,152 k-points, 6 steps) to 13 s (525 k-points, 6 steps) on 16 vCPUs, summing to 29 s.", "r²SCAN relaxation, 2 runs (5 atoms): 14 s (192 k-points, 4 steps) and 25 s (200 k-points, 11 steps) on 4 vCPUs (Intel Xeon).", "r²SCAN single point with band energies (5 atoms, 576 k-points, bands at 800 k-points): 5 s on 16 vCPUs (AMD EPYC).", "Together these used 18 vCPU-minutes."]}}